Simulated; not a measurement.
{"formula": "BiSb3Te6", "space_group": "R3m", "property": "Pockels effect", "method": {"name": "r²SCAN perturbation theory for χ⁽²⁾, the Raman tensors and the Born charges, and r²SCAN+rVV10 finite displacements for the vibrations at Γ, in a clamped cell at 0 K and at low optical frequency", "program": "The DFT code, with our own scripts for combining those by Veithen, Gonze and Ghosez's formula", "known_error": "The error of these figures isn't known, since our tests against measurement counted no such run."}, "notes": ["If spin–orbit coupling, which this response leaves out, makes the real gap narrower than r²SCAN's is without it, the electrons' response is probably larger, and if it closes or inverts the gap these values don't hold.", "Where a cation has a lone pair, as Pb, Bi and Sn can, r²SCAN can greatly overstate the polar distortion, as it did in PbTiO₃ and Sn₂P₂S₆.", "The remaining notes are on the crystal's structure and ground state.", "The ground state's two gaps alone don't show whether spin–orbit coupling has inverted the bands.", "Without spin–orbit coupling, the gap in r²SCAN+rVV10 of a compound of Pb, Bi or Po can be far wider than the real one, as it is in PbTe and Bi₂Te₃.", "With spin–orbit coupling a gap in r²SCAN+rVV10 is usually too narrow, unless the bands are inverted, so it needn't be nearer the real one than the gap without."], "caution": "Some of these results are doubtful; see the notes after them.", "structure": {"cell": {"a": 4.31, "c": 62.267}, "sites": [["Bi", "3a", 0, 0, 0], ["Sb", "3a", 0, 0, 0.1034], ["Sb", "3a", 0, 0, 0.4999], ["Sb", "3a", 0, 0, 0.6017], ["Te", "3a", 0, 0, 0.1937], ["Te", "3a", 0, 0, 0.2999], ["Te", "3a", 0, 0, 0.4097], ["Te", "3a", 0, 0, 0.6949], ["Te", "3a", 0, 0, 0.8017], ["Te", "3a", 0, 0, 0.9081]], "relaxed_in": "r²SCAN+rVV10", "starting_structure": "a calculated one from the Materials Project"}, "values": {"largest_r_pm_per_V": null, "largest_n3r_pm_per_V": null, "largest_n3r_over_the_permittivity_along_the_field_pm_per_V": null}, "ground_state": {"method": "r²SCAN+rVV10", "program": "dft", "energy_above_hull_meV_per_atom": 0, "magnetic_order": "none"}, "notes_on_the_results": {"notes": ["This run failed a check, so its figures are only in these notes, as calculated, and aren't given as values. In r²SCAN+rVV10 the least direct gap is only 0.39 eV, under our limit of 0.7 eV, below which a response of third order depends strongly on the gap, and may not be converged.", "The electrons' response keeps r²SCAN's own gap, which is about 0.4 eV on its k-mesh, though a mesh can miss the band edges. The cell is clamped, as above its acoustic resonances, so the part that a piezoelectric strain adds is left out.", "r in pm/V, with its electrons' and its ions' parts in brackets, and x along a and z along c: r₅₁ = −2.20 (−0.53, −1.67), r₂₂ = +1.97 (+0.43, +1.55), r₃₃ = +0.22 (−0.16, +0.38), r₁₃ = −0.17 (−0.32, +0.15), and symmetry gives the rest.", "The largest coefficient for any polarisation of the light and direction of the field is 3.40 pm/V, for light polarised at θ = 57° from z and φ = 30° from x, and a field at θ = 89° from z and φ = 30° from x. The clamped permittivity along that field is 182.", "Of that coefficient, taken as positive, the electrons give +0.79 pm/V and the ions +2.61. The ions' largest parts come from the vibrations at 63 cm⁻¹ (+1.71 pm/V, with its kinetic energy 49% on Sb and 43% on Te) and 113 cm⁻¹ (+0.73 pm/V, with 61% on Te and 35% on Sb).", "The electrons' refractive index n at low frequency is 6.205 for light polarised across c and 4.779 along it. A field E changes the refractive index n by −n³rE/2.", "The product n³r reaches 672 pm/V, for light polarised at θ = 69° from z and φ = 30° from x, and a field at θ = 88° from z and φ = 30° from x. There n is 5.956 and r is 3.18 pm/V, of which the electrons give +0.74 pm/V and the ions +2.45. The ions' largest parts come from the vibrations at 63 cm⁻¹ (+1.66 pm/V, with its kinetic energy 49% on Sb and 43% on Te) and 113 cm⁻¹ (+0.67 pm/V, with 61% on Te and 35% on Sb).", "The ratio of n³r to the clamped permittivity along the field reaches 5.56 pm/V, for light polarised at θ = 72° from z and φ = 30° from x, and a field at θ = 23° from z and φ = 30° from x. There n is 6.014, the clamped permittivity is 50.7, and r is 1.30 pm/V, of which the electrons give +0.55 pm/V and the ions +0.75. The ions' largest parts come from the vibrations at 63 cm⁻¹ (+0.62 pm/V, with its kinetic energy 49% on Sb and 43% on Te) and 145 cm⁻¹ (−0.46 pm/V, with 54% on Te and 38% on Bi)."]}, "run_times": {"this_property": ["r²SCAN DFPT Raman tensors and χ⁽²⁾ with their ground state (10 atoms, 49 k-points, 1,323-point k-mesh for the density and further k-points of its own for the field's response): 93 min on 16 vCPUs (AMD EPYC).", "r²SCAN+rVV10 finite-difference Γ-point phonons with their ground state (10 atoms, 169 k-points): 2.5 min on 16 vCPUs (AMD EPYC).", "r²SCAN DFPT permittivity and Born charges with their ground state (10 atoms, 169 k-points, further k-points of its own for the field's response): 1.8 min on 16 vCPUs (AMD EPYC).", "Together these used 26 vCPU-hours."]}}